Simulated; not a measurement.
{"formula": "PaCu5", "space_group": "F-43m", "property": "band gap", "method": {"name": "HSE06, without phonons or spin–orbit coupling, but for the values that name the coupling", "program": "dft", "known_error": "In our three tests on gaps that end in an empty f level, HSE06 without spin–orbit coupling lay 0 to 1.1 eV above the measured optical gap."}, "notes": ["The change that spin–orbit coupling makes to the gap is from HSE06 made self-consistent with it.", "The remaining notes are on the crystal's structure and ground state.", "Few compounds of Pa have been made, so a missing competing phase is likelier than usual."], "values": {"band_gap_eV": 0.36, "gap_type": "indirect", "valence_top_at": "W", "conduction_bottom_at": "Γ", "least_direct_gap_eV": 0.82, "least_direct_gap_at": "W", "band_gap_with_spin_orbit_eV": 0.26, "least_direct_gap_with_spin_orbit_eV": 0.61}, "structure": {"cell": {"a": 6.983}, "sites": [["Pa", "4a", 0, 0, 0], ["Cu", "4c", 0.25, 0.25, 0.25], ["Cu", "16e", 0.6233, 0.6233, 0.6233]], "relaxed_in": "r²SCAN", "starting_structure": "a calculated one from the Alexandria database"}, "ground_state": {"method": "r²SCAN", "program": "dft", "energy_above_hull_meV_per_atom": 0, "band_gap_eV": 0.32, "band_gap_with_spin_orbit_eV": 0.22, "magnetic_order": "none"}, "notes_on_the_results": {"notes": ["The coupling changes the ground state's gap by at most a third, and on average narrows its direct gaps by under a third of the least one, so the bands are taken not to be inverted by it."]}, "run_times": {"this_property": ["HSE06 single point with band energies (6 atoms, 6×6×6 k-mesh, bands at 1 k-point): 34 s on 16 vCPUs (Intel Xeon).", "HSE06+SOC single point with band energies, 2 runs (6 atoms, 6×6×6 k-mesh): 6.3 min (bands at 3 k-points) and 7.2 min (bands at 2 k-points) on 16 vCPUs (Intel Xeon).", "Together these used 3.8 vCPU-hours."]}}